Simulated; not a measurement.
{"material": "amorphous Si₇₁Zr₂₀B₉ oxide", "family": "silicate glasses and oxynitrides", "design": {"base": "Si", "second": "B", "second_percent": 9, "third": "Zr", "third_percent": 20, "fourth": null, "fourth_percent": 0, "nitrogen": 0}, "nominal_atomic_percent": {"B": 3.05, "O": 66.16, "Si": 24.03, "Zr": 6.77}, "method": "One cell of this glass, which learned potentials quenched from the melt and DFT then relaxed. One cell's values scatter about the glass's. Springs kept the hot anions from pairing. So fast a quench leaves more disorder than a real glass has, and the composition may really crystallise or unmix. VASP then calculated the cells in r²SCAN+rVV10 at one k-point, without spin. A cell counts as relaxed if no force is over 0.15 eV/Å. A learned potential proposes how the ions follow a strain or a field, and directions in which it slides are pinned. That can leave one cell's modulus a fifth too high. The moduli are Voigt's averages, an upper bound. Neighbours are counted within 1.32 times the cation's usual distance to its three nearest anions, and their means are over the cations. The mean bond length averages each kind of bond's median. The formation energy is from the elements' crystals and molecules, whose runs had their own cutoff and k-meshes, with no correction. The electrons' responses are plain r²SCAN's. The spectrum is of independent electrons on a finer mesh, with the empty bands raised by HSE06's shift. Tauc's line is fitted where α is 30,000 to 200,000 per cm, and no gap is given where it ends well below the cells' lowest transitions. The index is at 633 nm, from ε∞ in a finite field, with that spectrum's dispersion.", "check_against_measurements": {"summary": "Against measurements on dense films and bulk glasses of oxides and oxynitrides, this method's mean error, and its root-mean-square error in a change, were: density 1% low and 5% (45 cases); Young's modulus 18% low and 21% (29 cases); index 1% high and 3% (34 cases); dielectric constant κ 3% low and 37% (76 cases); Tauc gap 13% low and 23% (31 cases, and 1 with no value). Over amorphous materials of all sorts, they were 1% high and 2% for 50 bond lengths, and 1% high and 13% for 53 coordination numbers. No formation energy or thermal conductivity was compared.", "properties": {"density": {"bar": "met", "least_change_taken_as_resolved": "12%"}, "Young's modulus": {"bar": "missed, with an error in a change of 21% (23% among films), against a bar of 11% and 64% for predicting no change", "least_change_taken_as_resolved": "26%"}, "refractive index": {"bar": "missed, with an error in a change of 4.1% among films, against a bar of 3.5% and 19% for predicting no change", "least_change_taken_as_resolved": "7%"}, "dielectric constant κ": {"bar": "missed, with an error in a change of 37% (45% among films), against a bar of 15% and 90% for predicting no change", "least_change_taken_as_resolved": "57%"}, "Tauc gap": {"bar": "missed, with an error in a change of 23%, against a bar of 9% and 39% for predicting no change", "least_change_taken_as_resolved": "26%"}, "mean bond length": {"bar": "missed, with an error in a change of 2.7% among films, against a bar of 2% and 22% for predicting no change", "least_change_taken_as_resolved": "4%"}, "mean coordination number": {"bar": "missed, with an error in a change of 13% (15% among films), against a bar of 10% and 69% for predicting no change", "least_change_taken_as_resolved": "17%"}}}, "atoms_in_the_cell": {"B": 4, "O": 66, "Si": 24, "Zr": 6}, "density_g_per_cm3": 2.711, "youngs_modulus_gpa": 54.399, "mean_coordination": 4.176, "mean_bond_length_angstrom": 1.709, "formation_energy_ev_per_atom": -3.013, "static_dielectric_constant": 5.656, "refractive_index": 1.584, "tauc_gap_ev": 5.994, "bulk_modulus_gpa": 33.591, "shear_modulus_gpa": 22.112, "electronic_dielectric_constant": 2.47, "hse06_gap_between_levels_at_gamma_ev": 5.539, "failures": [], "structure_from_the_learned_potential": {"cubic_cell_side_angstrom": 11.26, "positions_angstrom": {"B": [[5.107, 10.781, 5.636], [7.765, 5.066, 6.873], [4.915, 3.028, 8.655], [6.332, 8.254, 1.315]], "O": [[2.047, 10.593, 5.488], [8.203, 2.753, 10.889], [7.163, 7.379, 1.944], [7.13, 8.481, 7.859], [8.544, 5.385, 0.839], [3.476, 3.258, 4.922], [4.589, 1.723, 8.914], [10.374, 2.661, 8.361], [6.687, 9.559, 1.211], [7.958, 2.738, 3.885], [1.595, 8.612, 0.874], [6.824, 6.015, 7.072], [9.674, 0.463, 10.848], [9.328, 8.173, 6.527], [9.641, 4.714, 9.938], [11.199, 4.571, 4.64], [0.45, 0.825, 7.041], [3.619, 1.605, 2.797], [1.899, 7.626, 9.766], [0.11, 7.018, 5.611], [10.419, 1.966, 3.969], [3.123, 8.065, 5.741], [4.416, 10.106, 4.68], [2.115, 6.003, 4.368], [4.873, 10.659, 6.984], [1.386, 1.687, 9.41], [7.077, 0.463, 11.156], [2.994, 2.165, 0.247], [8.781, 1.386, 1.82], [7.22, 5.144, 3.238], [0.539, 3.223, 0.078], [4.972, 7.322, 8.677], [10.369, 3.92, 2.337], [1.457, 2.946, 3.251], [2.132, 5.924, 7.001], [4.663, 3.565, 7.4], [10.759, 9.221, 4.383], [4.632, 11.255, 0.862], [10.578, 10.0, 1.503], [5.978, 3.719, 5.14], [10.865, 5.14, 7.633], [7.267, 9.213, 5.177], [1.59, 4.976, 9.314], [8.255, 4.339, 7.981], [3.37, 5.943, 10.939], [5.337, 2.527, 1.004], [0.001, 6.773, 2.962], [3.579, 4.182, 2.303], [4.32, 5.632, 5.733], [2.35, 10.713, 8.051], [6.15, 5.154, 0.758], [8.257, 4.746, 5.65], [0.285, 9.383, 6.945], [2.258, 9.032, 3.436], [5.469, 3.84, 9.676], [3.026, 9.718, 10.237], [1.437, 3.304, 7.334], [0.886, 0.624, 0.531], [0.241, 9.894, 10.244], [7.223, 6.419, 9.625], [8.271, 10.698, 6.722], [8.524, 0.182, 4.103], [6.138, 0.346, 5.22], [5.173, 7.828, 0.738], [0.683, 6.049, 0.271], [5.461, 9.896, 10.059]], "Si": [[1.821, 6.113, 10.425], [10.754, 8.505, 5.816], [3.053, 3.045, 3.368], [4.166, 1.466, 1.284], [7.367, 4.094, 4.45], [1.217, 4.862, 7.737], [10.9, 10.858, 0.196], [8.945, 1.564, 3.407], [0.477, 6.085, 4.342], [1.566, 9.057, 10.615], [4.576, 4.032, 5.844], [8.426, 1.283, 0.244], [1.252, 10.676, 6.883], [7.294, 5.789, 1.787], [2.948, 9.423, 4.814], [7.563, 10.849, 5.222], [1.41, 1.932, 11.016], [11.195, 3.334, 3.582], [8.009, 9.064, 6.652], [5.983, 10.602, 0.186], [0.607, 2.072, 8.031], [2.932, 6.464, 5.69], [6.534, 7.054, 8.32], [9.847, 4.178, 8.427]], "Zr": [[4.177, 7.983, 10.337], [0.459, 8.742, 2.625], [7.48, 4.561, 10.336], [4.399, 4.206, 0.508], [10.566, 4.686, 0.57], [4.137, 11.044, 8.734]]}}, "structure_relaxed_by_dft": {"cubic_cell_side_angstrom": 11.243, "positions_angstrom": {"B": [[5.093, 10.776, 5.614], [7.745, 5.054, 6.884], [4.905, 3.037, 8.652], [6.332, 8.251, 1.341]], "O": [[2.036, 10.58, 5.475], [8.201, 2.767, 10.87], [7.163, 7.374, 1.972], [7.119, 8.483, 7.857], [8.541, 5.394, 0.841], [3.459, 3.244, 4.934], [4.566, 1.731, 8.915], [10.356, 2.657, 8.365], [6.684, 9.56, 1.231], [7.964, 2.713, 3.902], [1.588, 8.598, 0.86], [6.805, 6.006, 7.079], [9.66, 0.473, 10.808], [9.311, 8.158, 6.517], [9.638, 4.729, 9.938], [11.183, 4.547, 4.643], [0.433, 0.81, 7.038], [3.619, 1.593, 2.803], [1.902, 7.622, 9.738], [0.103, 6.992, 5.59], [10.419, 1.928, 3.963], [3.107, 8.056, 5.713], [4.402, 10.101, 4.657], [2.107, 5.997, 4.326], [4.876, 10.65, 6.966], [1.389, 1.686, 9.398], [7.066, 0.472, 11.122], [2.986, 2.156, 0.257], [8.771, 1.386, 1.805], [7.236, 5.124, 3.248], [0.548, 3.236, 0.083], [4.947, 7.322, 8.66], [10.338, 3.896, 2.344], [1.456, 2.941, 3.235], [2.121, 5.9, 6.951], [4.659, 3.576, 7.397], [10.74, 9.202, 4.376], [4.625, 11.235, 0.855], [10.538, 9.982, 1.485], [5.966, 3.7, 5.127], [10.842, 5.135, 7.618], [7.243, 9.195, 5.173], [1.605, 4.972, 9.279], [8.233, 4.333, 8.002], [3.369, 5.936, 10.927], [5.335, 2.526, 1.002], [11.218, 6.741, 2.934], [3.589, 4.174, 2.321], [4.318, 5.627, 5.699], [2.347, 10.7, 8.042], [6.15, 5.151, 0.777], [8.244, 4.719, 5.668], [0.3, 9.343, 6.939], [2.238, 9.026, 3.409], [5.465, 3.846, 9.672], [3.027, 9.716, 10.228], [1.429, 3.287, 7.31], [0.879, 0.621, 0.532], [0.238, 9.885, 10.208], [7.205, 6.435, 9.63], [8.267, 10.69, 6.699], [8.511, 0.153, 4.072], [6.131, 0.357, 5.197], [5.174, 7.817, 0.758], [0.689, 6.054, 0.263], [5.464, 9.863, 10.052]], "Si": [[1.826, 6.104, 10.397], [10.74, 8.479, 5.808], [3.051, 3.031, 3.377], [4.162, 1.463, 1.285], [7.365, 4.069, 4.458], [1.211, 4.849, 7.706], [10.877, 10.844, 0.181], [8.941, 1.542, 3.395], [0.467, 6.061, 4.319], [1.563, 9.051, 10.584], [4.571, 4.026, 5.838], [8.415, 1.291, 0.229], [1.248, 10.652, 6.875], [7.297, 5.784, 1.804], [2.936, 9.414, 4.787], [7.548, 10.83, 5.201], [1.408, 1.936, 11.005], [11.177, 3.309, 3.581], [7.997, 9.054, 6.645], [5.983, 10.59, 0.19], [0.602, 2.064, 8.022], [2.929, 6.453, 5.651], [6.515, 7.057, 8.316], [9.832, 4.178, 8.432]], "Zr": [[4.181, 7.976, 10.342], [0.436, 8.726, 2.609], [7.471, 4.567, 10.317], [4.399, 4.213, 0.527], [10.552, 4.698, 0.591], [4.138, 11.029, 8.72]]}}, "run_times": ["melt and quench on the learned potential PET-MAD-S 1.6 (with VASP's single points, to correct its pressure), 6 runs (98 to 103 atoms): 6,332 to 8,855 s each on 4 vCPUs (AMD EPYC).", "r²SCAN+rVV10 relaxation in VASP, 6 runs (98 to 103 atoms): 296 to 762 s each on 16 vCPUs (AMD EPYC, Intel Xeon).", "r²SCAN response to a field in VASP, 4 runs (98 to 103 atoms): 759 to 3,387 s each on 16 vCPUs (AMD EPYC, Intel Xeon).", "r²SCAN+rVV10 force constants in VASP, 4 runs (98 to 103 atoms): 474 to 570 s each on 16 vCPUs (AMD EPYC, Intel Xeon).", "r²SCAN+rVV10 elastic constants in VASP, 6 runs (98 to 103 atoms): 629 to 1,182 s each on 16 vCPUs (AMD EPYC, Intel Xeon).", "HSE06 levels in VASP, 4 runs (98 to 103 atoms): 159 to 238 s each on 16 vCPUs (AMD EPYC, Intel Xeon).", "r²SCAN optical spectrum in VASP, 4 runs (98 to 103 atoms): 385 to 1,317 s each on 16 vCPUs (AMD EPYC, Intel Xeon)."]}